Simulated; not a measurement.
{"formula": "Ba2IrGa2", "space_group": "R-3m", "property": "magnetic ground state among collinear orders", "method": {"name": "r²SCAN+rVV10", "program": "dft", "known_error": "On metals with no moment on V to Ni or in an f shell in our tests, it told rightly whether a magnet has a net moment or is an antiferromagnet in 4 of 7, gave moments to 7 of 18 that have no magnetic order, and made weak magnets' moments several times too large. Its competing phases and elements may have used any of our builds. Put on one zero, their energies agreed within 0.13 meV per atom in nine of ten, but about one magnetic run in fifty ended in another state."}, "notes": ["The moments are spins alone, and a site's is that within a sphere whose radius is about 0.4 of its atom's shortest bond.", "The values leave out spin–orbit coupling.", "r²SCAN+rVV10 can give a metal moments that are too large, or that the real one lacks, and can choose the wrong order."], "caution": "Some of these results are doubtful; see the notes after them.", "structure": {"cell": {"a": 4.291, "c": 29.159}, "sites": [["Ba", "6c", 0, 0, 0.4309], ["Ir", "3a", 0, 0, 0], ["Ga", "6c", 0, 0, 0.3121]], "relaxed_in": "r²SCAN+rVV10", "starting_structure": "a calculated one from the Alexandria database"}, "values": {"magnetic_order": "antiferromagnetic", "kind_of_order_is_decided_in_this_method": true, "net_moment_μB_per_formula_unit": 0.0, "site_moments_μB": {"Ba": [0.06, -0.06], "Ir": [0.07, -0.07]}, "list_of_orders": [{"order": "the ground state's order (spins opposed in all of the Ir–Ir pairs at 9.98 Å)", "energy_meV_per_magnetic_atom": -24}, {"order": "parallel spins", "energy_meV_per_magnetic_atom": 0}, {"order": "no moments", "energy_meV_per_magnetic_atom": 37}]}, "ground_state": {"method": "r²SCAN+rVV10", "program": "dft", "energy_above_hull_meV_per_atom": 66}, "notes_on_the_results": {"notes": ["By their coarse meshes of k-points, the list's energies can be several meV off.", "The crystal's strongest bonds, judged by their lengths, formed layers before its relaxation, and now form a three-dimensional network.", "Spins are parallel out to 8.58 Å, and opposed in all of the Ir–Ir pairs at 10.03 Å and in all at 10.91 Å. The spins form alternating (001) layers, 9.7 Å apart.", "This is the lowest state found from five collinear starts. The list's distances and energies, per Ir, are from rougher runs with fewer k-points, on the structure relaxed from parallel spins. With the two compared states relaxed and with the full k-points, this state lies 25 meV per Ir below parallel spins. Most of the moment lies outside the spheres of the atoms that count as magnetic, so these energies aren't couplings between those atoms' spins."]}}